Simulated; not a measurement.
{"formula": "LiTl3Co2Cl8", "space_group": "P-3m1", "property": "altermagnetism and spin splitting", "method": {"name": "r²SCAN+U+rVV10 (U = 2.3 eV on Co)", "program": "dft", "known_error": "Its classing of a given order agreed with a second analysis for all 137 antiferromagnets in our tests, so it is as sure as the calculated order and structure."}, "notes": ["These values belong to the calculated collinear order, which may well not be the real one, and another order would have others.", "The values leave out spin–orbit coupling.", "The remaining notes are on the crystal's structure and ground state.", "In our tests on five chlorides and bromides, the gap in r²SCAN with a U was up to 1.5 eV too narrow.", "r²SCAN+U+rVV10 can choose the wrong magnetic order, or give one to a crystal that really has none."], "values": {"is_altermagnet": false, "largest_spin_moment_within_a_sphere_μB": 2.56}, "structure": {"cell": {"a": 6.938, "c": 8.803}, "sites": [["Li", "1a", 0, 0, 0], ["Tl", "1b", 0, 0, 0.5], ["Tl", "2d", "1/3", "2/3", 0.121], ["Co", "2d", "1/3", "2/3", 0.71], ["Cl", "2d", "1/3", "2/3", 0.457], ["Cl", "6i", 0.1611, 0.8389, 0.8152]], "relaxed_in": "r²SCAN+U+rVV10 (U = 2.3 eV on Co)", "starting_structure": "a calculated one from the Alexandria database"}, "ground_state": {"method": "r²SCAN+U+rVV10", "program": "dft", "energy_above_hull_meV_per_atom": 47, "magnetic_order": "antiferromagnetic"}, "notes_on_the_results": {"notes": ["In the calculated order, spins are opposed in 2/3 of the Co–Co pairs at 5.45 Å and in 2/3 at 6.49 Å. The real crystal's pattern can be another.", "It isn't an altermagnet, since a translation takes one spin's atoms to the other's, which makes the two spins' bands the same at every k-point. None of the orders that were searched is one."]}}